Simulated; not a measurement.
{"formula": "Mg2HfO4", "space_group": "C2/m", "property": "Bader charges", "method": {"name": "r²SCAN, with Bader's analysis of the density", "program": "our DFT code", "known_error": "In our tests on over 100 crystals, our DFT code's and VASP's mean charges of an element differed by 0.01 e in the median, and by about 0.3 e at most, in perchlorates, where our DFT code's match a calculation with all the electrons."}, "notes": ["Sites are numbered by element in the order of the structure's list, and are given only where an element's atoms differ by 0.05 e or more.", "A Bader charge is not an oxidation state: in a salt it's usually smaller, and in an alloy it also counts how the atoms share the space.", "Our own script averages the atoms' charges, and gives any maximum of the density on a bond between two like atoms of a non-metal or metalloid to those atoms.", "The values leave out spin–orbit coupling.", "The remaining notes are on the crystal's structure and ground state.", "The gap in r²SCAN is typically 20 to 30% too narrow, by our tests."], "values": {"mean_charges_e": {"Mg": 1.75, "Hf": 2.72, "O": -1.55}, "charges_of_unlike_sites_e": {"O1": -1.59, "O2": -1.51}, "mean_basin_volumes_Å3": {"Mg": 4.9, "Hf": 10.3, "O": 17.3}}, "structure": {"cell": {"a": 10.979, "b": 3.302, "c": 5.133, "beta": 106.39}, "sites": [["Mg", "4i", 0.3538, 0, 0.4777], ["Hf", "2a", 0, 0, 0], ["O", "4i", 0.1628, 0, 0.3217], ["O", "4i", 0.4478, 0, 0.2057]], "relaxed_in": "r²SCAN", "starting_structure": "a calculated one from the Alexandria database"}, "ground_state": {"method": "r²SCAN", "program": "our DFT code", "energy_above_hull_meV_per_atom": 90, "magnetic_order": "none"}, "run_times": {"this_property": ["Our DFT code, r²SCAN single point with Bader charges (7 atoms, 432 k-points): 10 s on 4 vCPUs (AMD EPYC)."]}}